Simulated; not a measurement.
{"formula": "AgZn2Al6", "space_group": "C2/c", "property": "electric field gradients and quadrupole couplings", "method": {"name": "r²SCAN", "program": "dft", "known_error": "In our tests on 74 crystals, 83 quadrupole couplings of various elements lay typically 10% from the measured ones, and within 25% four times in five, though small ones can be far off."}, "notes": ["The gradients are for atoms at rest. Vzz is the tensor's principal value of largest size. A coupling is the size of eQVzz/h, for the isotope's tabulated quadrupole moment Q (Stone, IAEA, INDC(NDS)-0833, 2021). A site's number counts its element's sites in the structure's order."], "caution": "Some of these results are doubtful; see the notes after them.", "values": {"sites": {"Ag": {"Vzz_1e21_V_per_m2": 3.81, "asymmetry": 0.45}, "Zn": {"Vzz_1e21_V_per_m2": 1.53, "asymmetry": 0.37, "isotope": "67Zn", "quadrupole_coupling_size_MHz": 4.52, "highest_NQR_line_MHz": 1.32}, "Al1": {"Vzz_1e21_V_per_m2": 1.16, "asymmetry": 0.88, "Vzz_axis": "at 49° to its shortest bond (to Zn)", "isotope": "27Al", "quadrupole_coupling_size_MHz": 4.09, "highest_NQR_line_MHz": 1.1}, "Al2": {"Vzz_1e21_V_per_m2": -1.17, "asymmetry": 0.34, "Vzz_axis": "towards a neighbouring Ag", "isotope": "27Al", "quadrupole_coupling_size_MHz": 4.15, "highest_NQR_line_MHz": 1.22}, "Al3": {"Vzz_1e21_V_per_m2": -0.73, "asymmetry": 0.83, "Vzz_axis": "towards a neighbouring Zn", "isotope": "27Al", "quadrupole_coupling_size_MHz": 2.6, "highest_NQR_line_MHz": 0.708}}}, "structure": {"cell": {"a": 10.129, "b": 11.12, "c": 5.294, "beta": 99.57}, "sites": [["Ag", "4e", 0, 0.0771, 0.25], ["Zn", "8f", 0.1127, 0.4878, 0.4107], ["Al", "8f", 0.0368, 0.2873, 0.0073], ["Al", "8f", 0.173, 0.1017, 0.7586], ["Al", "8f", 0.2456, 0.3339, 0.7152]], "relaxed_in": "r²SCAN", "starting_structure": "a calculated one from the Alexandria database"}, "ground_state": {"method": "r²SCAN", "program": "dft", "energy_above_hull_meV_per_atom": 125, "magnetic_order": "none"}, "notes_on_the_results": {"notes": ["By Löwdin's projections, Al1's p orbital along the axis of Vzz holds 0.69 electrons, and the two across it 0.79 each on average; Al2's p orbital along the axis of Vzz holds 0.76 electrons, and the two across it 0.74 each on average; Al3's p orbital along the axis of Vzz holds 0.84 electrons, and the two across it 0.75 each on average. These counts move charge from anions to cations, so they compare only between sites with like neighbours, and to about 0.03 electron. In our tests an imbalance of under 0.2 electron followed the gradient poorly.", "At Ag and Zn, a coarser mesh of k-points may change the gradient by up to a quarter, or by 0.04 × 10²¹ V/m² where it is small.", "Where the asymmetry is near 1, Vzz's sign and axis say little."]}, "run_times": {"this_property": ["r²SCAN single point with electric field gradients, 2 runs (18 atoms): 16 s (336 k-points) and 23 s (726 k-points) on 16 vCPUs (AMD EPYC).", "r²SCAN single point (18 atoms, 336 k-points): 11 s on 16 vCPUs (AMD EPYC).", "Together these used 13 vCPU-minutes."]}}